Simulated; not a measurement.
{"formula": "MoO3", "space_group": "Pm-3m", "property": "refractive index and optical absorption", "method": {"name": "r²SCAN by independent particles, moved to HSE06's gap, without excitons, local fields, phonons or spin–orbit coupling", "program": "dft", "known_error": "In our tests on 54 crystals with direct gaps over 1.2 eV, it missed the refractive index measured below the gap by 3% on average, while Abbe numbers were about a quarter too high, and absorption near the edge was often only half the measured."}, "caution": "Some of these results are doubtful; see the notes after them.", "structure": {"cell": {"a": 3.79}, "sites": [["Mo", "1a", 0, 0, 0], ["O", "3d", 0.5, 0, 0]], "relaxed_in": "r²SCAN", "starting_structure": "a calculated one from the Alexandria database"}, "values": {"refractive_index_at_long_wavelengths": 3.11, "electronic_permittivity": 9.7, "refractive_index_at_589_nm": 4.42, "abbe_number": null, "onset_of_direct_absorption_at_1_per_μm_eV": 1.94, "onset_above_band_gap_eV": 1.1, "onset_of_direct_absorption_at_10_per_μm_eV": 1.98, "direct_absorption_at_589_nm_per_μm": 36, "efficiency_of_an_ideal_solar_cell_0.5_μm_thick_by_direct_absorption_percent": 7.6}, "measured": ["Measured on MoO3 (Pnma): electronic permittivity 5.31.", "Measured on MoO3 (Pnma): electronic permittivity 5 (300 K, average over directions).", "Measured on MoO3 (Pnma): electronic permittivity 5.7.", "Measured on MoO3 (Pnma): refractive index 2.3."], "ground_state": {"method": "r²SCAN", "program": "dft", "energy_above_hull_meV_per_atom": 116, "magnetic_order": "none"}, "notes_on_the_results": {"notes": ["Every transition is moved up by 0.66 eV, which makes the least direct gap 1.94 eV, as in HSE06. The band gap in HSE06 is 0.84 eV, and without phonons nothing is absorbed between the two.", "The transition across r²SCAN's least direct gap, at Γ, is allowed: its Kane energy 2|p|²/m is 1.84 eV, as a mean over polarisations. Several states lie at each end, and the Kane energy is summed over those at one end. Another strong transition lies only 0.15 eV higher, and isn't counted.", "Up to 9 eV, the mean ε₂, smoothed by 0.1 eV, has peaks of 14 at 2.2 eV, 11 at 5.1 eV and 2.4 at 6.3 eV.", "Light of 589 nm lies above the direct gap, so the index there is the real part of a complex one, which we haven't tested and which can change fast with the wavelength. The index doesn't rise from 656 nm to 486, where it is 4.33 and 3.27, so it has no Abbe number.", "Sunlight (AM1.5G) offers 52.6 mA/cm² above the band gap of 0.84 eV, of which a film 500 nm thick on a mirror, with no reflection at its front, absorbs 15.9 by direct transitions. With only the radiative loss of a perfect absorber with that gap, a film's efficiency would be 7.6%. With so indirect a gap a real film also absorbs with a phonon's help, as silicon does, and could be far more efficient.", "Spin–orbit coupling, which is left out, narrows the band gap by 0.07 eV, and may move the onsets by as much.", "The onsets share the error of HSE06's gap. In our tests on 27 semiconductors to which it gave under 1 eV, HSE06 missed the measured gap by 0.2 eV on average.", "The remaining notes are on the crystal's structure and ground state.", "The crystal lies 116 meV per atom above another structure of this formula, one from the Materials Project in space group P2_1/c.", "Another structure of this formula, a measured one (COD 9014987) in space group Pnma, lies 89 meV per atom below the crystal.", "In r²SCAN, a gap as narrow as this crystal's is often half the real one, or less."]}, "run_times": {"this_property": ["HSE06 single point, 2 runs (4 atoms, 256 k-points): 5 s each on 16 vCPUs (AMD EPYC).", "r²SCAN single point with independent-particle optics (4 atoms, 9×9×9 k-mesh, 34 bands, k·p interpolation between the k-points): 13 s on 4 vCPUs (AMD EPYC).", "r²SCAN single point with independent-particle optics (4 atoms, 9×9×9 k-mesh, 1 k-point for the optics, 11 empty bands): 3 s on 4 vCPUs (AMD EPYC).", "Together these used 3.7 vCPU-minutes."]}}